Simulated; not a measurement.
{"formula": "Rb2SeBr4Cl2", "space_group": "I4/mmm", "property": "band gap", "method": {"name": "HSE06, without phonons or spin–orbit coupling, but for the values that name the coupling", "program": "dft", "known_error": "In our tests on 150 semiconductors to which it gave 1 to 4 eV, HSE06 missed the measured gap by 0.3 eV on average, and was up to about 1 eV too narrow in ionic ones."}, "notes": ["In our tests on 16 gaps under 4 eV, HSE06 with the coupling was 0.2 eV narrower than measured on average, and it can be 1 eV narrower in an ionic crystal.", "Coordinates of k are in the reciprocal axes of the conventional cell."], "structure": {"cell": {"a": 7.32, "c": 10.201}, "sites": [["Rb", "4d", 0, 0.5, 0.25], ["Se", "2a", 0, 0, 0], ["Br", "8h", 0.2489, 0.2489, 0], ["Cl", "4e", 0, 0, 0.2369]], "relaxed_in": "r²SCAN+rVV10", "starting_structure": "a calculated one from the Alexandria database"}, "values": {"band_gap_eV": 2.44, "gap_type": "indirect", "valence_top_at": "zone-boundary point k = (0.5, 0.5, 0.5)", "conduction_bottom_at": "zone-boundary point k = (0.5, 0, 0.5)", "least_direct_gap_eV": 2.85, "least_direct_gap_at": "zone-boundary point k = (0.5, 0, 0.5)", "band_gap_with_spin_orbit_eV": 2.38}, "ground_state": {"method": "r²SCAN+rVV10", "program": "dft", "energy_above_hull_meV_per_atom": 4, "band_gap_eV": 1.94, "magnetic_order": "none"}, "notes_on_the_results": {"notes": ["The gap with spin–orbit coupling is HSE06's, less the 0.06 eV that the coupling takes from the gap in r²SCAN on this structure."]}, "run_times": {"this_property": ["HSE06 single point with band energies (9 atoms, 75 k-points, bands at 5 k-points): 24 s on 16 vCPUs (Intel Xeon).", "r²SCAN single point, 2 runs (9 atoms): 6 s (5×5×5 k-mesh) and 8 s (75 k-points) on 4 vCPUs (Intel Xeon).", "r²SCAN single point with band energies, 4 runs (9 atoms, 75 k-points): from 6 s (bands at 10 k-points) to 9 s (bands at 38 k-points) on 4 vCPUs (Intel Xeon), summing to 31 s.", "r²SCAN+SOC single point with band energies (9 atoms, 75 k-points, with a search for the band edges over many further k-points): 18 s on 16 vCPUs (Intel Xeon).", "Together these used 14 vCPU-minutes.", "Of these, the runs added for a study of the band edges with spin–orbit coupling (methods run: r²SCAN, r²SCAN+SOC) used 7.8 vCPU-minutes.", "A calculation may also rest on runs that weren't added for it."]}}